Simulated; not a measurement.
{"material": "amorphous Ga₀.₆Zr₀.₄O₁.₄₆N₀.₁₆ on monolayer WSe₂", "family": "amorphous insulators on monolayer channels", "design": {"channel": "WSe2", "host": "Ga", "guest": "Zr", "share": 0.4, "nitrogen": 0.1}, "what": "one periodic stack of amorphous Ga₀.₆Zr₀.₄O₁.₄₆N₀.₁₆ and monolayer WSe₂, with two interfaces", "formula": "Ga30W12Zr20H8N8O77Se24", "method": "A stack is periodic, with one perfect trigonal prismatic sheet of 12 formula units between the two faces of a film of the insulator. The film was melted and quenched alone by the learned potential PET-MAD, with every mass set to 25 u, and four hydrogens on each face, which extra anions balance (two H₂O in an oxide). Restraints kept it within 21 Å, the anions apart, and each hydrogen on an anion near its face. That potential, with D3's dispersion, laid the sheet on the film and set the stack's height. Then r²SCAN+rVV10 relaxed its atoms for up to about eight steps at Γ, and r²SCAN at one other k-point lined up the sheet and the film's middle by the potentials at their atoms. The insulator's edges are medians over 6 cells of the glass alone, which PET-MAD quenched and r²SCAN relaxed. They are from PBE0 with 1/ε∞ of exact exchange, in one snapshot of PET-MAD's zero-point and 300 K vibrations. The sheet is cut from the 2H crystal, as r²SCAN+rVV10 relaxes that. Its edges are the free sheet's in HSE06, each moved as spin–orbit coupling moves r²SCAN's. The code is our DFT code, but for the crystal, the spin–orbit shifts and the glass's ε∞, which are VASP's.", "check_against_measurements": {"summary": "This method failed its check, against 20 barriers for holes by photoemission on MoS₂ and WS₂ of one or more layers. A change of insulator was 1.31 eV off (root mean square), where 0.5 was allowed and predicting no change gives 1.28. The values were 1.0 eV off, and the worst, one each of TiO₂ and ZnO, 2.5 eV. Three changes of channel on silica were 0.95 eV off, against 0.57. Six conduction edges by internal photoemission were from 0.4 eV too low to 1.4 eV too high. These figures are from before hydrogen was tethered to the anions in the melt. The channel's gap, which the barrier for electrons subtracts, is unchecked, as are the density, the permittivity and the bonds.", "properties": {}}, "caveats": ["The barriers rest on the dipoles of the film's faces, which the potential and the assumed amount of hydrogen set, and the standard errors leave that out. The potential feels no long-range field, and nothing keeps a film unpolarised. So a stack's barriers are for the film's middle, between faces whose own can differ by 2 eV. An insulator that is grown on a sheet may meet it quite differently, and its screening of the sheet's gap isn't included.", "A stack has a gap if r²SCAN gives it over 0.3 eV at its one k-point. The others are averaged in, and the mean is unsound if they are the majority.", "By our own rule, a cell is partly crystallised if its cations' strongest Bragg peak is over half a perfect crystal's. Glassy ones have 0.15 to 0.4 of it, and some lie between.", "The hybrid's gaps of these glasses can miss those of real films by about 2 eV either way. Silica's is 9.9 eV against a measured 8.9 (Afanas'ev and Stesmans, 2000).", "The quick quench leaves defects in some films, such as molecules of water, or silicon with under four anions."], "this_stack": {"electron_barrier_ev": 0.642, "hole_barrier_ev": 2.474, "r2scan_gap_at_one_k_point_ev": 2.25}, "mean_of_all_stacks": {"electron_barrier_ev": 0.635, "hole_barrier_ev": 2.481, "percent_with_a_gap": 100.0}, "partly_crystallised": false, "strongest_bragg_peak_of_the_cations": 0.189, "closest_pair_across_without_hydrogen": {"atoms": "Se–O", "angstrom": 2.93}, "hydrogens_on_no_anion": 0, "oxygens_with_two_or_more_hydrogens": 0, "quench_ps": 14.4, "structure_from_learned_potential": {"lattice_angstrom": [[11.424, 0.0, 0.0], [-5.712, 9.894, 0.0], [0.0, 0.0, 23.673]], "sites_fractional": [["W", 0.1746, 0.6867, 0.069], ["Se", 0.8421, 0.3548, 0.9986], ["Se", 0.8404, 0.353, 0.1394], ["W", 0.3408, 0.0209, 0.0682], ["Se", 0.0083, 0.6872, 0.9996], ["Se", 0.0085, 0.6875, 0.1395], ["W", 0.1742, 0.1871, 0.0692], ["Se", 0.8409, 0.8527, 0.9986], ["Se", 0.8406, 0.8535, 0.1395], ["W", 0.3406, 0.52, 0.0688], ["Se", 0.0077, 0.1869, 0.9986], ["Se", 0.0076, 0.1868, 0.1394], ["W", 0.5083, 0.8541, 0.068], ["Se", 0.1739, 0.5198, 0.9986], ["Se", 0.1747, 0.5209, 0.1394], ["W", 0.5061, 0.3543, 0.0688], ["Se", 0.1734, 0.0202, 0.9985], ["Se", 0.1751, 0.0203, 0.1391], ["W", 0.674, 0.6877, 0.0692], ["Se", 0.3399, 0.3532, 0.9984], ["Se", 0.3407, 0.3541, 0.1395], ["W", 0.8415, 0.02, 0.0689], ["Se", 0.5077, 0.6868, 0.9984], ["Se", 0.5069, 0.6879, 0.1389], ["W", 0.6751, 0.1875, 0.0683], ["Se", 0.3404, 0.8531, 0.9982], ["Se", 0.3424, 0.8547, 0.1376], ["W", 0.8418, 0.5203, 0.0695], ["Se", 0.5079, 0.1882, 0.9982], ["Se", 0.5074, 0.1883, 0.1375], ["W", 0.0075, 0.854, 0.0692], ["Se", 0.6748, 0.5202, 0.0003], ["Se", 0.6739, 0.5206, 0.1391], ["W", 0.0078, 0.3535, 0.0692], ["Se", 0.6758, 0.0209, 0.9981], ["Se", 0.6743, 0.0202, 0.1382], ["O", 0.2963, 0.0489, 0.8209], ["Ga", 0.4267, 0.4927, 0.8188], ["Ga", 0.5127, 0.1703, 0.2898], ["O", 0.117, 0.2186, 0.6802], ["Zr", 0.9897, 0.6834, 0.5112], ["Ga", 0.3973, 0.6911, 0.4094], ["Ga", 0.337, 0.9462, 0.4261], ["O", 0.5046, 0.9351, 0.8712], ["Ga", 0.2619, 0.9175, 0.2963], ["Ga", 0.8751, 0.2252, 0.6682], ["O", 0.0723, 0.8266, 0.4528], ["O", 0.0914, 0.5933, 0.5626], ["Zr", 0.0948, 0.583, 0.3884], ["Zr", 0.0827, 0.1697, 0.5912], ["O", 0.327, 0.6404, 0.6342], ["O", 0.0524, 0.0412, 0.5156], ["O", 0.7433, 0.6626, 0.3409], ["O", 0.2698, 0.7501, 0.422], ["O", 0.4206, 0.3657, 0.6614], ["O", 0.8272, 0.4635, 0.5438], ["O", 0.5429, 0.2742, 0.6042], ["O", 0.7984, 0.0844, 0.3803], ["O", 0.6982, 0.1955, 0.6691], ["O", 0.1905, 0.48, 0.4887], ["O", 0.9856, 0.6739, 0.6608], ["Ga", 0.1832, 0.3164, 0.4727], ["O", 0.2976, 0.1001, 0.4066], ["O", 0.9917, 0.6511, 0.3526], ["O", 0.2582, 0.3074, 0.3102], ["O", 0.8531, 0.4456, 0.8116], ["O", 0.4934, 0.0398, 0.2386], ["Zr", 0.7336, 0.4204, 0.4666], ["O", 0.8082, 0.2744, 0.4635], ["Zr", 0.4792, 0.0393, 0.8099], ["O", 0.0143, 0.1428, 0.2888], ["Ga", 0.4392, 0.4124, 0.3059], ["Ga", 0.6828, 0.4779, 0.3422], ["Ga", 0.712, 0.9917, 0.7515], ["O", 0.9888, 0.948, 0.7751], ["O", 0.4008, 0.8776, 0.7645], ["N", 0.5485, 0.5128, 0.875], ["O", 0.3376, 0.3101, 0.4913], ["O", 0.4931, 0.5714, 0.5687], ["Zr", 0.6705, 0.68, 0.5046], ["O", 0.6013, 0.4754, 0.5066], ["Ga", 0.1786, 0.995, 0.5349], ["Zr", 0.9333, 0.7758, 0.3871], ["O", 0.6475, 0.1562, 0.3336], ["O", 0.2539, 0.482, 0.7273], ["O", 0.1904, 0.0281, 0.7103], ["Zr", 0.9827, 0.4023, 0.5286], ["O", 0.3339, 0.7743, 0.5477], ["Zr", 0.3589, 0.1299, 0.6626], ["O", 0.182, 0.6733, 0.7072], ["O", 0.8907, 0.1063, 0.726], ["Ga", 0.1474, 0.353, 0.354], ["O", 0.326, 0.9992, 0.5018], ["Zr", 0.9592, 0.5832, 0.7419], ["N", 0.5753, 0.364, 0.2802], ["O", 0.2491, 0.3854, 0.5894], ["Zr", 0.6999, 0.4924, 0.8333], ["O", 0.9953, 0.3791, 0.3549], ["Ga", 0.4172, 0.9562, 0.5549], ["O", 0.9862, 0.5284, 0.4601], ["O", 0.999, 0.286, 0.8253], ["Ga", 0.5748, 0.9814, 0.3663], ["N", 0.6051, 0.0511, 0.5652], ["O", 0.8807, 0.108, 0.6119], ["O", 0.3237, 0.1059, 0.288], ["Ga", 0.5965, 0.4964, 0.6967], ["O", 0.5593, 0.2383, 0.469], ["O", 0.7309, 0.8879, 0.2771], ["Zr", 0.9218, 0.0398, 0.4514], ["O", 0.5305, 0.4381, 0.77], ["N", 0.5851, 0.8977, 0.6891], ["Ga", 0.427, 0.2639, 0.4363], ["O", 0.4918, 0.5797, 0.2817], ["Ga", 0.392, 0.2373, 0.7907], ["N", 0.3966, 0.6444, 0.8146], ["Ga", 0.6336, 0.7777, 0.657], ["O", 0.961, 0.3673, 0.7258], ["Ga", 0.7348, 0.9928, 0.5681], ["O", 0.8162, 0.6223, 0.4497], ["Zr", 0.1709, 0.1039, 0.3454], ["O", 0.1101, 0.905, 0.332], ["O", 0.2573, 0.5388, 0.3711], ["O", 0.7583, 0.4481, 0.7059], ["O", 0.7948, 0.8103, 0.6935], ["O", 0.9551, 0.9697, 0.3708], ["O", 0.0029, 0.9713, 0.6295], ["O", 0.5423, 0.8018, 0.3623], ["O", 0.5084, 0.4024, 0.382], ["O", 0.4636, 0.1733, 0.7361], ["O", 0.2787, 0.3099, 0.8032], ["O", 0.5241, 0.9867, 0.4412], ["O", 0.7992, 0.6397, 0.7746], ["O", 0.6997, 0.5629, 0.6309], ["O", 0.768, 0.4049, 0.3807], ["O", 0.395, 0.9529, 0.35], ["Ga", 0.145, 0.9287, 0.7789], ["O", 0.0253, 0.2433, 0.521], ["Zr", 0.1078, 0.3047, 0.7588], ["O", 0.1036, 0.8301, 0.5742], ["O", 0.0692, 0.7481, 0.7865], ["Ga", 0.8125, 0.2637, 0.3757], ["O", 0.8264, 0.6042, 0.8946], ["Ga", 0.6515, 0.116, 0.4881], ["Ga", 0.6258, 0.7283, 0.3129], ["Zr", 0.8883, 0.7634, 0.6277], ["O", 0.21, 0.7615, 0.2593], ["O", 0.6951, 0.8166, 0.5815], ["N", 0.7009, 0.8656, 0.8056], ["Ga", 0.8091, 0.8039, 0.776], ["Zr", 0.7408, 0.3822, 0.6271], ["Ga", 0.0113, 0.03, 0.7033], ["Ga", 0.5603, 0.0264, 0.6483], ["Ga", 0.8535, 0.0158, 0.3208], ["Ga", 0.3328, 0.4716, 0.6596], ["O", 0.5409, 0.2598, 0.845], ["N", 0.1088, 0.2149, 0.408], ["O", 0.8012, 0.8338, 0.451], ["Ga", 0.5423, 0.8107, 0.8424], ["Ga", 0.8533, 0.2894, 0.7947], ["O", 0.7691, 0.0333, 0.4929], ["O", 0.9131, 0.3547, 0.6097], ["O", 0.4782, 0.6692, 0.4738], ["Zr", 0.3402, 0.6043, 0.544], ["Zr", 0.192, 0.7333, 0.625], ["N", 0.3666, 0.9602, 0.634], ["O", 0.2628, 0.1486, 0.5872], ["O", 0.8483, 0.7208, 0.5467], ["Zr", 0.3703, 0.7079, 0.7243], ["O", 0.5116, 0.6176, 0.6933], ["O", 0.6882, 0.1294, 0.7876], ["Zr", 0.4479, 0.3733, 0.5677], ["H", 0.6101, 0.3987, 0.2405], ["H", 0.5677, 0.0228, 0.2407], ["H", 0.0206, 0.1605, 0.2486], ["H", 0.2898, 0.764, 0.2446], ["H", 0.5425, 0.5521, 0.9124], ["H", 0.3086, 0.6199, 0.8353], ["H", 0.9176, 0.6241, 0.8873], ["H", 0.5095, 0.2573, 0.8833]]}, "structure_after_r2scan": {"lattice_angstrom": [[11.424, 0.0, 0.0], [-5.712, 9.894, 0.0], [0.0, 0.0, 23.673]], "sites_fractional": [["W", 0.1755, 0.6945, 0.069], ["Se", 0.8429, 0.3627, 0.9986], ["Se", 0.8422, 0.3614, 0.1402], ["W", 0.3414, 0.0275, 0.0691], ["Se", 0.0091, 0.6951, 0.9992], ["Se", 0.0099, 0.6956, 0.1402], ["W", 0.1763, 0.1953, 0.0696], ["Se", 0.8423, 0.8617, 0.9986], ["Se", 0.8427, 0.8619, 0.1404], ["W", 0.3424, 0.5284, 0.0693], ["Se", 0.009, 0.1948, 0.999], ["Se", 0.009, 0.1951, 0.1398], ["W", 0.5087, 0.8624, 0.0688], ["Se", 0.1754, 0.5277, 0.9985], ["Se", 0.1761, 0.5286, 0.1399], ["W", 0.5085, 0.3626, 0.0695], ["Se", 0.1751, 0.0284, 0.9987], ["Se", 0.1758, 0.028, 0.1402], ["W", 0.6761, 0.6961, 0.0697], ["Se", 0.342, 0.3615, 0.9986], ["Se", 0.3425, 0.3625, 0.1404], ["W", 0.842, 0.0278, 0.0695], ["Se", 0.5096, 0.6959, 0.9985], ["Se", 0.5087, 0.6961, 0.1398], ["W", 0.6763, 0.1956, 0.0691], ["Se", 0.3415, 0.8614, 0.9981], ["Se", 0.3407, 0.86, 0.139], ["W", 0.8429, 0.5286, 0.0698], ["Se", 0.5087, 0.1956, 0.9987], ["Se", 0.5085, 0.1953, 0.139], ["W", 0.0088, 0.8619, 0.0695], ["Se", 0.6766, 0.5287, 0.0001], ["Se", 0.676, 0.5293, 0.1402], ["W", 0.0088, 0.3619, 0.0694], ["Se", 0.6766, 0.0291, 0.9985], ["Se", 0.6752, 0.0286, 0.1397], ["O", 0.3078, 0.051, 0.8208], ["Ga", 0.4269, 0.4855, 0.8195], ["Ga", 0.5047, 0.1628, 0.2911], ["O", 0.111, 0.246, 0.6708], ["Zr", 0.9884, 0.6799, 0.5095], ["Ga", 0.3934, 0.6896, 0.4102], ["Ga", 0.3386, 0.9479, 0.4267], ["O", 0.5106, 0.9323, 0.8726], ["Ga", 0.263, 0.9137, 0.2989], ["Ga", 0.8907, 0.2296, 0.6666], ["O", 0.0672, 0.8248, 0.4516], ["O", 0.0873, 0.5937, 0.5624], ["Zr", 0.0967, 0.5954, 0.3789], ["Zr", 0.0744, 0.1623, 0.5859], ["O", 0.308, 0.6095, 0.6345], ["O", 0.0486, 0.0353, 0.5134], ["O", 0.7327, 0.6594, 0.3419], ["O", 0.2682, 0.7528, 0.4208], ["O", 0.4011, 0.369, 0.6595], ["O", 0.8271, 0.4588, 0.5413], ["O", 0.5347, 0.275, 0.6092], ["O", 0.796, 0.0837, 0.3793], ["O", 0.7096, 0.2001, 0.669], ["O", 0.1904, 0.4792, 0.4889], ["O", 0.0202, 0.7196, 0.6684], ["Ga", 0.1836, 0.3168, 0.4703], ["O", 0.2896, 0.096, 0.4076], ["O", 0.9656, 0.6393, 0.3509], ["O", 0.2528, 0.3044, 0.3099], ["O", 0.8603, 0.4468, 0.8078], ["O", 0.4581, 0.0154, 0.2426], ["Zr", 0.7298, 0.4178, 0.4649], ["O", 0.8083, 0.2756, 0.4616], ["Zr", 0.4845, 0.0331, 0.8114], ["O", 0.0095, 0.1347, 0.287], ["Ga", 0.4334, 0.4074, 0.3044], ["Ga", 0.6789, 0.476, 0.3402], ["Ga", 0.7168, 0.9901, 0.7513], ["O", 0.9882, 0.9439, 0.7777], ["O", 0.4118, 0.8697, 0.7663], ["N", 0.5565, 0.5129, 0.8724], ["O", 0.3366, 0.3084, 0.4889], ["O", 0.4956, 0.5692, 0.5687], ["Zr", 0.6707, 0.677, 0.5054], ["O", 0.5998, 0.4703, 0.5076], ["Ga", 0.1756, 0.9905, 0.5328], ["Zr", 0.9249, 0.773, 0.3868], ["O", 0.6491, 0.1539, 0.3293], ["O", 0.2569, 0.4735, 0.7335], ["O", 0.1922, 0.0592, 0.7155], ["Zr", 0.9842, 0.4019, 0.5235], ["O", 0.3424, 0.7725, 0.5541], ["Zr", 0.3585, 0.1315, 0.6613], ["O", 0.1869, 0.6645, 0.7078], ["O", 0.9013, 0.102, 0.727], ["Ga", 0.1452, 0.3545, 0.3534], ["O", 0.3249, 0.9941, 0.5023], ["Zr", 0.9876, 0.5956, 0.7427], ["N", 0.5681, 0.3569, 0.2795], ["O", 0.2432, 0.3756, 0.5795], ["Zr", 0.7105, 0.4963, 0.8305], ["O", 0.9949, 0.3844, 0.3514], ["Ga", 0.4163, 0.955, 0.5564], ["O", 0.9923, 0.5335, 0.4553], ["O", 0.002, 0.2852, 0.8275], ["Ga", 0.5779, 0.9831, 0.3666], ["N", 0.6042, 0.0556, 0.5654], ["O", 0.8766, 0.0981, 0.6119], ["O", 0.3147, 0.102, 0.2891], ["Ga", 0.5656, 0.5019, 0.6932], ["O", 0.5558, 0.2348, 0.4683], ["O", 0.7219, 0.8834, 0.2771], ["Zr", 0.9183, 0.041, 0.4504], ["O", 0.5339, 0.4352, 0.7669], ["N", 0.5924, 0.9054, 0.6879], ["Ga", 0.4237, 0.2602, 0.4345], ["O", 0.4835, 0.5748, 0.2811], ["Ga", 0.4012, 0.2358, 0.7893], ["N", 0.3974, 0.6376, 0.8172], ["Ga", 0.6443, 0.789, 0.6571], ["O", 0.9734, 0.357, 0.7273], ["Ga", 0.7293, 0.9913, 0.567], ["O", 0.8111, 0.6203, 0.4506], ["Zr", 0.1651, 0.1001, 0.3442], ["O", 0.1059, 0.8993, 0.332], ["O", 0.2553, 0.538, 0.3717], ["O", 0.8362, 0.4696, 0.691], ["O", 0.8073, 0.8229, 0.6937], ["O", 0.9494, 0.9671, 0.37], ["O", 0.0095, 0.9718, 0.6289], ["O", 0.5358, 0.8003, 0.3619], ["O", 0.504, 0.3984, 0.3807], ["O", 0.4668, 0.1692, 0.7329], ["O", 0.2835, 0.3021, 0.8051], ["O", 0.5249, 0.9858, 0.4414], ["O", 0.8063, 0.6368, 0.7697], ["O", 0.7002, 0.559, 0.6398], ["O", 0.7571, 0.397, 0.3796], ["O", 0.4023, 0.9678, 0.3517], ["Ga", 0.1505, 0.9389, 0.7809], ["O", 0.0183, 0.235, 0.5155], ["Zr", 0.1072, 0.2903, 0.7636], ["O", 0.1046, 0.8271, 0.5715], ["O", 0.0862, 0.7613, 0.7898], ["Ga", 0.8128, 0.2655, 0.3722], ["O", 0.8355, 0.6173, 0.8898], ["Ga", 0.651, 0.1174, 0.4877], ["Ga", 0.6164, 0.7238, 0.3127], ["Zr", 0.8927, 0.761, 0.6299], ["O", 0.2058, 0.7297, 0.2917], ["O", 0.6933, 0.8158, 0.5804], ["N", 0.6998, 0.859, 0.8039], ["Ga", 0.8102, 0.7974, 0.777], ["Zr", 0.7465, 0.3783, 0.6246], ["Ga", 0.002, 0.0167, 0.7032], ["Ga", 0.5646, 0.0331, 0.6495], ["Ga", 0.8484, 0.0117, 0.3193], ["Ga", 0.2694, 0.4269, 0.658], ["O", 0.5526, 0.2612, 0.8422], ["N", 0.1042, 0.214, 0.4063], ["O", 0.8005, 0.8332, 0.4524], ["Ga", 0.5439, 0.8049, 0.8431], ["Ga", 0.858, 0.2895, 0.793], ["O", 0.7639, 0.0316, 0.492], ["O", 0.9175, 0.3444, 0.6034], ["O", 0.4767, 0.6667, 0.4735], ["Zr", 0.3414, 0.598, 0.5448], ["Zr", 0.194, 0.7311, 0.6251], ["N", 0.3665, 0.9606, 0.6356], ["O", 0.2592, 0.1448, 0.5855], ["O", 0.8442, 0.7104, 0.5499], ["Zr", 0.3769, 0.6962, 0.7261], ["O", 0.5242, 0.6396, 0.6991], ["O", 0.6944, 0.1275, 0.7873], ["Zr", 0.4407, 0.3691, 0.5667], ["H", 0.6016, 0.3877, 0.2394], ["H", 0.522, 0.9834, 0.2435], ["H", 0.0175, 0.1575, 0.2474], ["H", 0.2737, 0.7164, 0.2733], ["H", 0.5529, 0.5518, 0.9104], ["H", 0.3093, 0.6137, 0.8376], ["H", 0.9307, 0.6595, 0.8809], ["H", 0.5222, 0.2578, 0.8808]]}, "definitions": "The barrier for holes is the channel's valence edge less the insulator's, and that for electrons is the insulator's conduction edge less the channel's. By our own rule, the glass's valence edge passes over one filled level for every 20 anions, which in oxides usually puts it 0.2 to 0.7 eV under the highest, and with nitrogen can put it further. Its conduction edge passes over up to as many empty levels that are spread over fewer than ten atoms.", "run_times": ["r²SCAN and HSE06 on the channel in our DFT code, 2 runs (3 to 12 atoms): 24 to 45 s each on 16 vCPUs (AMD EPYC, Intel Xeon).", "melt, quench and vibrations of the glass with PET-MAD, 6 runs (118 atoms): 2,119 to 3,354 s each on 4 vCPUs (AMD EPYC).", "r²SCAN relaxation of the glass in our DFT code, 6 runs (118 atoms): 194 to 654 s each on 16 vCPUs (AMD EPYC).", "levels of the glass in our DFT code, once with HSE06 and twice with dielectric-dependent PBE0, 6 runs (118 atoms): 356 to 758 s each on 16 vCPUs (AMD EPYC, Intel Xeon).", "melt and quench of the film with PET-MAD, 16 runs (143 atoms): 2,160 to 3,757 s each on 4 vCPUs (AMD EPYC).", "relaxation of the sheet on the film with PET-MAD and D3, 16 runs (179 atoms): 588 to 1,234 s each on 4 vCPUs (AMD EPYC).", "r²SCAN+rVV10 relaxation of the stack in our DFT code, 16 runs (179 atoms): 93 to 148 s each on 16 vCPUs (AMD EPYC, Intel Xeon)."]}